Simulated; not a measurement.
{"formula": "Ba3(AsO4)2", "space_group": "R-3m", "property": "point defect", "of": {"defect": "Mo on As's site"}, "method": {"name": "HSE06 supercell at one k-point, with the atoms held where r²SCAN left them after a search in PBEsol, and corrected for its size", "program": "VASP 6.6.1, with our DFT code for the band gap and the permittivities, and pydefect 0.10.1 for the correction", "known_error": "Twenty donors' levels were 0.13 eV from measured ones on average, but the eight deeper than 0.1 eV were 0.3 off and the worst 1.2."}, "notes": ["Charges from +1 to −1 were calculated, in a supercell of 52 atoms whose images lie 9.7 Å apart. There, at one mean-value k-point, away from Γ, VASP relaxed twelve defect structures with PBEsol, and then, with r²SCAN, the best at each charge that the defect held. A relaxation stops, often at its first step in the second functional, once it is predicted to gain under 4 meV more in the first or 8 meV in the second, and that gain is counted. One that runs out of steps may have up to 50 meV left. The size correction (after Kumagai and Oba) uses a static permittivity of 10 to 23 by axis.", "Where Mo has a partly filled d or f shell, its levels are less sure, since its structures and spins come from semilocal functionals, and a hybrid too can misplace such a shell.", "Each charge's spin was chosen at a k-point that splits degenerate levels, and in PBEsol unless another came close there, so a higher one may be the true one. Only the nearest neighbours are listed, so longer bonds may be left out.", "The remaining notes are on the crystal's structure and ground state.", "The gap in r²SCAN is typically 20 to 30% too narrow, by our tests."], "caution": "Some of these results are doubtful; see the notes after them.", "values": {"host_band_gap_eV": 6.28, "stable_charges": [1, 0, -1], "transition_levels": [{"charges": "+1/0", "above_valence_band_eV": 4.45, "below_conduction_band_eV": 1.83}, {"charges": "0/-1", "above_valence_band_eV": 5.41, "below_conduction_band_eV": 0.88}]}, "structure": {"cell": {"a": 5.783, "c": 21.291}, "sites": [["Ba", "3a", 0, 0, 0], ["Ba", "6c", 0, 0, 0.2061], ["As", "6c", 0, 0, 0.4071], ["O", "6c", 0, 0, 0.3279], ["O", "18h", 0.1595, 0.8405, 0.5659]], "relaxed_in": "r²SCAN", "starting_structure": "a measured one from the Crystallography Open Database"}, "ground_state": {"method": "r²SCAN", "program": "our DFT code", "energy_above_hull_meV_per_atom": 0, "magnetic_order": "none"}, "notes_on_the_results": {"notes": ["VASP then ran HSE06 on three of the defect's structures and on the perfect cell, with the atoms held. Those are the states that were stable in r²SCAN or might become so, with any other spin that lay lowest in PBEsol but that neither of the two could hold, and the hybrid hasn't tested any other charge. The valence-band top is the perfect cell's highest level, moved by r²SCAN's step from its k-point to the true top, and the gap of 6.3 eV is HSE06's by our DFT code.", "As the Fermi level rises through the gap, the defect's charge goes from +1 to 0, then −1. (+1/0) lies 4.45 eV above the valence-band top and 1.83 eV below the conduction-band bottom. (0/−1) lies 5.41 eV above the valence-band top and 0.88 eV below the conduction-band bottom.", "Counting from the valence-band top, the study from r²SCAN's energies, in the same gap, has (+1/0) at 4.56 eV; (0/−1) at 5.40 eV.", "At a charge of +1, it has 4 O at 1.77 Å, where As had 4 O at 1.69 Å. At a charge of 0, with one unpaired electron and 81% of the atoms' spin on one Mo, it has 4 O at 1.81 to 1.84 Å, where As had 4 O at 1.69 Å. At a charge of −1, it has 4 O at 1.85 to 1.90 Å, where As had 4 O at 1.69 Å, and one O atom has moved 1.0 Å off its site.", "At a charge of +1, HSE06 leaves a force of 1.0 eV/Å, net of any in the perfect cell, on an atom, so that state might gain up to some tenths of an eV by relaxing.", "In the study in r²SCAN, the last electron at a charge of −1 is bound hardly more deeply, if at all, than one that traps itself in the perfect crystal, which gains 0.97 eV with its self-interaction avoided. So it may belong or pass to the host, and that charge may not be stable. HSE06 often makes so wide a gap too narrow, by a few tenths of an eV or, in the widest, by over 2 eV, so levels may lie further from one edge or both than is given, and one just inside the true gap may be missed."]}, "run_times": {"this_property": ["Our DFT code, r²SCAN single point (13 atoms, 4×4×4 k-mesh): 7 s on 4 vCPUs (AMD EPYC).", "Our DFT code, HSE06 single point with band energies (13 atoms, 25 k-points, bands at 1 k-point): 20 s on 16 vCPUs (AMD EPYC).", "Our DFT code, r²SCAN single point with band energies (13 atoms, 108 k-points, bands at 4 k-points): 11 s on 4 vCPUs (AMD EPYC).", "Our DFT code, r²SCAN DFPT Γ-point phonons, permittivity and Born charges with their ground state (13 atoms, 4×4×4 k-mesh, further k-points of its own for the field's response): 24 s on 16 vCPUs (AMD EPYC).", "pydefect, finite-size charge corrections, 13 runs: 2 to 4 s each on 4 vCPUs, summing to 35 s.", "Its runs, timed or not, include those on the perfect crystal, and the semilocal search for the defect's structures."]}}